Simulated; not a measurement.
{"formula": "Sc2Pd2Si", "space_group": "C2/c", "property": "electric field gradients and quadrupole couplings", "method": {"name": "r²SCAN", "program": "our DFT code", "known_error": "In our tests on 74 crystals, 83 quadrupole couplings of various elements lay typically 10% from the measured ones, and within 25% four times in five, though small ones can be far off."}, "notes": ["The gradients are for atoms at rest. Vzz is the tensor's principal value of largest size. A coupling is the size of eQVzz/h, for the isotope's tabulated quadrupole moment Q (Stone, IAEA, INDC(NDS)-0833, 2021).", "The gradient at Pd is what is left of large parts that cancel. In our repeats of gradients over 0.3 × 10²¹ V/m² that passed our other checks, our DFT code's and VASP's sizes differed by over a quarter at 3 of 36 sites of Pd and 12 of 55 of Pt."], "caution": "Some of these results are doubtful; see the notes after them.", "structure": {"cell": {"a": 9.169, "b": 5.767, "c": 6.924, "beta": 109.16}, "sites": [["Sc", "8f", 0.1609, 0.1066, 0.1557], ["Pd", "8f", 0.1149, 0.3749, 0.4667], ["Si", "4e", 0, 0.7181, 0.25]], "relaxed_in": "r²SCAN", "starting_structure": "a calculated one from the Alexandria database"}, "values": {"sites": {"Sc": {"Vzz_1e21_V_per_m2": -2.2, "asymmetry": 0.52, "Vzz_axis": "towards a neighbouring Pd", "isotope": "45Sc", "quadrupole_coupling_size_MHz": 11.7, "highest_NQR_line_MHz": 2.44}, "Pd": {"Vzz_1e21_V_per_m2": 12.4, "asymmetry": 0.53, "isotope": "105Pd", "quadrupole_coupling_size_MHz": 198, "highest_NQR_line_MHz": 56.5}, "Si": {"Vzz_1e21_V_per_m2": 1.19, "asymmetry": 0.61}}}, "ground_state": {"method": "r²SCAN", "program": "our DFT code", "energy_above_hull_meV_per_atom": 51, "magnetic_order": "none"}, "notes_on_the_results": {"notes": ["At Pd and Si, a coarser mesh of k-points may change the gradient by up to a quarter, or by 0.04 × 10²¹ V/m² where it is small."]}, "run_times": {"this_property": ["Our DFT code, r²SCAN single point with electric field gradients, 2 runs (10 atoms): 17 s (1,152 k-points) and 37 s (2,475 k-points) on 16 vCPUs (AMD EPYC)."]}}